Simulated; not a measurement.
{"formula": "Ti2MnIr", "space_group": "P4/mmm", "property": "Bader charges", "method": {"name": "r²SCAN, with Bader's analysis of the density", "program": "our DFT code", "known_error": "In our tests on over 100 crystals, our DFT code's and VASP's mean charges of an element differed by 0.01 e in the median, and by about 0.3 e at most, in perchlorates, where our DFT code's match a calculation with all the electrons."}, "notes": ["A Bader charge is not an oxidation state: in a salt it's usually smaller, and in an alloy it also counts how the atoms share the space.", "Our own script averages the atoms' charges, and gives any maximum of the density on a bond between two like atoms of a non-metal or metalloid to those atoms.", "Electrons between the atoms, as in an electride, count as an atom's unless the density has a maximum there.", "The values leave out spin–orbit coupling."], "structure": {"cell": {"a": 3.015, "c": 6.091}, "sites": [["Ti", "2g", 0, 0, 0.2338], ["Mn", "1c", 0.5, 0.5, 0], ["Ir", "1d", 0.5, 0.5, 0.5]], "relaxed_in": "r²SCAN", "starting_structure": "a calculated one from the Open Quantum Materials Database"}, "values": {"mean_charges_e": {"Ti": 1.37, "Mn": -1.06, "Ir": -1.68}, "mean_basin_volumes_Å3": {"Ti": 9.2, "Mn": 15.7, "Ir": 21.2}}, "ground_state": {"method": "r²SCAN", "program": "our DFT code", "energy_above_hull_meV_per_atom": 15, "magnetic_order": "none"}, "notes_on_the_results": {"notes": ["The remaining notes are on the crystal's structure and ground state.", "The crystal lies 15 meV per atom above another structure of this formula, one from the Materials Project in space group Fm-3m."]}, "run_times": {"this_property": ["Our DFT code, r²SCAN single point with Bader charges (4 atoms, 3,872 k-points): 24 s on 4 vCPUs (AMD EPYC)."]}}